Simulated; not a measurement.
{"material": "amorphous SiO₂/largely crystalline HfO₂ with an oxide layer of 75% Dy and 25% Ba", "family": "dipole layers between amorphous silica and largely crystalline hafnia", "design": {"dopant": "Dy", "codopant": "Ba", "share": 25}, "added_cations_1e14_per_cm2": {"Ba": 1.81, "Dy": 5.44}, "method": "Learned potentials made this structure. NEP89 quenched the two films, and PET-MAD relaxed them, and then, with every mass set to 25 u, melted the middle of the stack at 5000 K, held it at 3200 K for 4.5 ps, cooled it to 1400 K in 9 ps and then to 100 K, and relaxed it. r²SCAN in our DFT code at 500 eV (PAW, Γ point, dipole correction) then relaxed it for up to 12 steps, towards 0.12 eV/Å. Atoms tagged 0 stayed where the potentials put them, and those tagged 2 moved as one body. The undoped stacks' and crystalline oxides' values were calculated beforehand in our DFT code, with the same PAW files. A threshold shift is the vacuum step of a blank, which is the same stack with a layer of HfO₂, less this stack's. The learned potential is poor for open 4f shells, so it melted Y in place of Dy, and only the DFT relaxation tells the two apart. There Dy is trivalent, with its 4f electrons held in the core, so their levels are left out of the gap.", "check_against_measurements": "This method missed its check: for six elements, differences between mean shifts were 0.32 V off, where 0.25 was allowed and predicting no change gives 0.44. That supports a large change's direction, and not its size. The other quantities are unchecked. No measured shift was compared for Ba. Measured with Dy alone, in other stacks: about −0.25 V from a 1 nm cap, of which an unknown share reached the interface (Van Elshocht et al., Journal of Vacuum Science and Technology B 27, 209, 2009).", "limits": "There is no silicon channel, gate metal or fixed charge, and the layer was put at the interface by hand. The potentials have no explicit long-range electrostatics. PET-MAD's energies favour large dipoles more than r²SCAN's do, so it probably exaggerates differences between layers. The slab's free faces can set its gap. The melt's height is fixed by an assumed volume for each oxide, which the added thickness mostly repeats.", "note": "This is one small glass. Its step scatters from glass to glass by 0.6 to 1.2 V, depending on the layer, so only the mean of many is a prediction. A state's shares are as our DFT code divides it among the atoms, and another division would give other shares.", "caution": "Some of these results are doubtful; see the notes after them.", "zero_of_the_shifts": "The blank only adds HfO₂ to HfO₂, which should shift nothing, yet its vacuum step lies 0.26 ± 0.05 V from that of the stack with no layer, for an unknown cause. So the zero of these shifts is unsure by about that much, and those from the blank were mostly more negative than the measured ones.", "threshold_shift_of_all_cells_V": {"mean": -0.667, "standard_error": 0.075, "cells": 128, "mean_from_the_stack_with_no_layer": -0.402}, "r2SCAN": {"vacuum_step_hafnia_less_silica_eV": -0.726, "slab_gap_eV": 4.146, "highest_filled_state_shares": {"O": 0.95, "Si": 0.01, "Hf": 0.01, "Dy": 0.03, "Ba": 0.0}, "lowest_empty_state_shares": {"O": 0.39, "Si": 0.0, "Hf": 0.61, "Dy": 0.0, "Ba": 0.0}, "threshold_shift_V": -0.901, "largest_force_left_eV_per_angstrom": 0.1, "dopants": {"Ba": {"effective_coordination_number": 5.52, "oxygen_bond_angstrom": 2.678, "share_of_its_oxygens_on_Si": 0.91, "share_of_its_oxygens_on_Hf": 0.18}, "Dy": {"effective_coordination_number": 5.32, "oxygen_bond_angstrom": 2.268, "share_of_its_oxygens_on_Si": 0.38, "share_of_its_oxygens_on_Hf": 0.67}}, "Si_O_Si_bridges": 41, "oxygens_on_one_Si": 14, "O_O_bonds": 0}, "structure_from_the_learned_potentials": {"cell_angstrom": [10.5, 10.5, 30.0], "elements": "O O O Si O Si Si Si O O O O O O Si O Si Si O O O O O O Si O Si O O Si Si Si O Si O O O Si Si O O O O O O O O Si O O O Si O Si O O O O O O Si O Si O Si O Si O Si O Si O O O O O O O Hf O O O O O O Hf Hf Hf O Hf O Hf O O Hf O O O O O O O O O O Hf O O Hf O O O O Hf O Hf Hf O O O O Hf O Hf O O Hf O O O Hf Hf O O Hf Hf Hf Hf O Hf Hf O O Hf O O O Dy Dy Ba Dy O Dy Dy O O O Ba Dy O O O O", "tags": "1010001111111110011110001100010101011111001110111010111000000010011100001121121121221222111112221212112112221122111122222121122111112122222122211111111111111111111", "positions_angstrom": [[4.69, 9.648, 12.42], [4.009, 0.845, 6.077], [0.471, 0.956, 12.589], [4.506, 9.771, 6.192], [3.148, 3.468, 6.544], [2.521, 4.906, 7.14], [3.046, 5.099, 10.127], [9.074, 2.951, 9.563], [6.453, 1.1, 12.11], [9.523, 6.539, 11.494], [3.451, 4.071, 17.093], [1.139, 7.311, 12.862], [1.64, 5.692, 10.733], [8.453, 7.697, 20.539], [7.134, 2.149, 13.176], [4.399, 2.02, 8.437], [7.486, 9.611, 6.383], [4.069, 2.435, 9.981], [6.666, 1.914, 14.667], [1.488, 2.025, 14.843], [8.534, 8.627, 12.996], [7.993, 0.663, 6.242], [10.472, 0.589, 6.626], [8.596, 8.468, 5.969], [5.343, 0.16, 11.404], [6.768, 7.381, 11.542], [9.773, 7.464, 6.524], [3.448, 8.718, 5.48], [9.188, 4.302, 8.654], [1.299, 3.611, 14.42], [3.411, 1.947, 7.139], [8.41, 7.824, 11.653], [0.634, 7.739, 5.635], [10.195, 2.328, 12.315], [2.069, 1.305, 7.797], [8.766, 5.58, 15.699], [1.341, 6.759, 15.561], [8.518, 8.937, 16.889], [0.635, 6.776, 11.421], [5.24, 3.3, 10.576], [2.666, 6.396, 6.432], [0.243, 10.16, 9.022], [8.787, 8.666, 10.255], [6.82, 3.672, 12.614], [4.02, 1.069, 10.858], [9.349, 5.873, 6.452], [5.889, 9.934, 10.055], [1.801, 7.699, 14.31], [0.829, 8.094, 10.43], [8.902, 1.745, 8.52], [2.837, 3.463, 10.29], [9.834, 4.478, 7.165], [4.303, 5.957, 10.81], [6.654, 3.83, 11.016], [10.18, 2.734, 10.727], [1.863, 9.152, 7.32], [10.144, 7.732, 8.101], [6.03, 9.548, 5.61], [9.42, 3.087, 6.36], [0.948, 4.583, 7.314], [9.185, 1.55, 6.92], [3.348, 5.159, 8.498], [5.828, 6.535, 10.473], [7.209, 9.273, 7.946], [2.166, 7.961, 6.206], [7.707, 2.862, 10.345], [10.169, 8.677, 9.423], [6.8, 5.261, 10.305], [1.078, 0.036, 7.682], [4.611, 9.432, 7.789], [5.838, 8.989, 8.744], [5.655, 7.423, 9.132], [8.342, 4.078, 20.314], [2.973, 0.985, 20.415], [1.734, 4.245, 24.467], [5.649, 2.173, 18.81], [8.351, 1.975, 18.296], [4.173, 0.736, 24.517], [9.879, 0.794, 18.748], [6.5, 4.07, 17.213], [1.769, 2.499, 22.511], [2.623, 4.444, 14.165], [1.733, 0.745, 24.464], [6.986, 7.74, 24.468], [0.466, 0.725, 20.796], [5.61, 4.24, 22.994], [0.362, 4.242, 22.992], [8.279, 5.988, 24.092], [0.575, 4.281, 20.936], [7.271, 2.413, 20.267], [3.38, 9.176, 19.418], [1.856, 5.778, 20.307], [6.145, 6.194, 18.7], [4.176, 4.238, 24.518], [5.61, 0.738, 22.995], [9.423, 0.741, 24.52], [0.704, 9.419, 18.867], [1.771, 9.49, 22.51], [3.739, 7.725, 17.166], [9.426, 4.24, 24.517], [8.384, 0.676, 20.433], [0.83, 7.71, 20.806], [9.742, 2.493, 22.702], [3.381, 7.578, 14.208], [0.867, 6.255, 18.588], [8.277, 9.488, 24.093], [9.747, 9.493, 22.704], [4.494, 2.488, 22.704], [7.217, 9.452, 20.382], [5.889, 4.266, 20.8], [7.02, 5.991, 22.508], [9.745, 5.991, 22.698], [3.636, 6.362, 19.736], [7.132, 5.902, 16.74], [5.847, 7.856, 20.832], [10.389, 5.852, 16.677], [8.276, 2.49, 24.095], [4.495, 9.487, 22.702], [7.022, 9.485, 22.511], [6.985, 4.242, 24.464], [1.735, 7.739, 24.461], [4.512, 0.526, 19.207], [1.771, 5.987, 22.505], [9.912, 7.698, 19.134], [8.776, 6.145, 18.4], [4.496, 5.988, 22.702], [0.359, 0.744, 22.994], [5.832, 0.637, 20.889], [3.393, 0.647, 17.464], [5.728, 6.103, 15.399], [1.824, 9.678, 20.5], [1.6, 2.581, 20.457], [9.427, 7.738, 24.514], [0.432, 0.531, 16.89], [0.362, 7.739, 22.989], [5.614, 7.738, 22.995], [3.026, 5.987, 24.09], [3.025, 2.49, 24.093], [4.175, 7.737, 24.518], [7.408, 5.801, 20.337], [3.027, 9.487, 24.092], [7.019, 2.489, 22.512], [6.982, 0.739, 24.464], [4.773, 7.746, 18.874], [2.886, 3.937, 19.912], [1.369, 9.243, 14.723], [0.678, 2.37, 18.717], [3.628, 5.758, 15.605], [10.316, 0.354, 14.746], [6.108, 8.41, 14.188], [4.754, 4.347, 18.804], [8.614, 9.41, 18.517], [2.111, 9.308, 17.054], [2.018, 2.405, 16.945], [5.897, 9.572, 18.78], [0.284, 3.614, 13.132], [8.77, 1.955, 13.09], [2.239, 9.87, 11.937], [6.822, 2.078, 16.796], [8.482, 10.219, 15.92], [0.657, 4.132, 15.903], [9.925, 8.029, 16.927], [7.236, 8.012, 16.661]]}, "structure_after_r2SCAN": {"cell_angstrom": [10.5, 10.5, 30.0], "elements": "O O O Si O Si Si Si O O O O O O Si O Si Si O O O O O O Si O Si O O Si Si Si O Si O O O Si Si O O O O O O O O Si O O O Si O Si O O O O O O Si O Si O Si O Si O Si O Si O O O O O O O Hf O O O O O O Hf Hf Hf O Hf O Hf O O Hf O O O O O O O O O O Hf O O Hf O O O O Hf O Hf Hf O O O O Hf O Hf O O Hf O O O Hf Hf O O Hf Hf Hf Hf O Hf Hf O O Hf O O O Dy Dy Ba Dy O Dy Dy O O O Ba Dy O O O O", "tags": "1010001111111110011110001100010101011111001110111010111000000010011100001121121121221222111112221212112112221122111122222121122111112122222122211111111111111111111", "positions_angstrom": [[4.733, 9.612, 12.443], [4.009, 0.845, 6.077], [0.351, 0.666, 12.458], [4.506, 9.771, 6.192], [3.148, 3.468, 6.544], [2.521, 4.906, 7.14], [3.05, 5.067, 10.114], [9.099, 2.942, 9.562], [6.467, 1.087, 11.984], [9.486, 6.494, 11.398], [3.618, 3.621, 16.828], [1.141, 7.118, 12.762], [1.599, 5.621, 10.616], [8.585, 7.2, 20.323], [7.131, 2.061, 13.109], [4.399, 2.02, 8.437], [7.486, 9.611, 6.383], [4.081, 2.404, 9.99], [6.663, 1.676, 14.562], [1.561, 1.626, 14.665], [8.632, 8.542, 13.024], [7.993, 0.663, 6.242], [10.472, 0.589, 6.626], [8.596, 8.468, 5.969], [5.335, 0.126, 11.4], [6.778, 7.404, 11.533], [9.773, 7.464, 6.524], [3.448, 8.718, 5.48], [9.188, 4.302, 8.654], [1.432, 3.225, 14.267], [3.411, 1.947, 7.139], [8.433, 7.81, 11.642], [0.634, 7.739, 5.635], [10.184, 2.107, 12.23], [2.069, 1.305, 7.797], [8.915, 5.199, 15.417], [1.49, 6.425, 15.389], [8.593, 8.537, 16.731], [0.601, 6.689, 11.316], [5.267, 3.272, 10.538], [2.666, 6.396, 6.432], [0.243, 10.16, 9.022], [8.796, 8.696, 10.273], [6.776, 3.611, 12.642], [4.01, 1.029, 10.852], [9.349, 5.873, 6.452], [5.872, 9.903, 10.054], [1.928, 7.391, 14.156], [0.824, 8.044, 10.387], [8.902, 1.745, 8.52], [2.857, 3.437, 10.288], [9.834, 4.478, 7.165], [4.287, 5.956, 10.803], [6.654, 3.817, 11.045], [10.227, 2.602, 10.664], [1.863, 9.152, 7.32], [10.144, 7.732, 8.101], [6.03, 9.548, 5.61], [9.42, 3.087, 6.36], [0.948, 4.583, 7.314], [9.185, 1.55, 6.92], [3.348, 5.159, 8.498], [5.82, 6.539, 10.481], [7.209, 9.273, 7.946], [2.166, 7.961, 6.206], [7.758, 2.911, 10.38], [10.165, 8.683, 9.42], [6.783, 5.262, 10.355], [1.078, 0.036, 7.682], [4.611, 9.432, 7.789], [5.838, 8.989, 8.744], [5.655, 7.423, 9.132], [8.474, 3.639, 20.115], [3.112, 0.482, 20.22], [1.877, 3.747, 24.246], [5.771, 1.7, 18.599], [8.504, 1.546, 18.171], [4.316, 0.238, 24.296], [10.021, 0.338, 18.589], [6.718, 3.605, 17.023], [1.912, 2.0, 22.289], [2.77, 4.012, 13.951], [1.876, 0.247, 24.242], [7.128, 7.241, 24.247], [0.606, 0.241, 20.581], [5.753, 3.741, 22.773], [0.505, 3.744, 22.771], [8.422, 5.49, 23.871], [0.742, 3.793, 20.713], [7.412, 1.963, 20.068], [3.51, 8.688, 19.195], [1.998, 5.294, 20.06], [6.293, 5.729, 18.454], [4.318, 3.74, 24.297], [5.753, 0.239, 22.774], [9.566, 0.243, 24.298], [0.822, 8.954, 18.669], [1.914, 8.992, 22.288], [3.882, 7.299, 16.917], [9.569, 3.742, 24.296], [8.508, 0.202, 20.263], [0.962, 7.218, 20.584], [9.885, 1.995, 22.481], [3.493, 7.22, 13.973], [1.02, 5.819, 18.358], [8.42, 8.99, 23.872], [9.89, 8.995, 22.483], [4.637, 1.99, 22.483], [7.342, 8.984, 20.169], [6.02, 3.774, 20.569], [7.163, 5.492, 22.287], [9.888, 5.492, 22.477], [3.784, 5.861, 19.475], [7.277, 5.446, 16.48], [5.982, 7.359, 20.598], [10.503, 5.478, 16.448], [8.419, 1.992, 23.873], [4.638, 8.989, 22.48], [7.164, 8.986, 22.29], [7.128, 3.744, 24.243], [1.878, 7.241, 24.24], [4.64, 0.044, 18.998], [1.914, 5.489, 22.284], [10.041, 7.23, 18.929], [8.951, 5.699, 18.107], [4.638, 5.49, 22.48], [0.502, 0.245, 22.773], [5.95, 0.14, 20.667], [3.486, 0.19, 17.273], [5.832, 5.695, 15.199], [1.962, 9.193, 20.287], [1.771, 2.102, 20.24], [9.57, 7.24, 24.293], [0.513, 0.087, 16.706], [0.505, 7.241, 22.768], [5.756, 7.239, 22.773], [3.169, 5.489, 23.869], [3.168, 1.991, 23.872], [4.318, 7.239, 24.297], [7.506, 5.338, 20.135], [3.17, 8.988, 23.871], [7.162, 1.99, 22.29], [7.125, 0.24, 24.243], [4.908, 7.271, 18.621], [3.02, 3.44, 19.609], [1.522, 8.934, 14.596], [0.821, 1.891, 18.521], [3.733, 5.332, 15.386], [10.33, -0.087, 14.599], [6.048, 8.148, 14.176], [4.912, 3.877, 18.542], [8.72, 8.944, 18.364], [2.204, 8.874, 16.875], [2.157, 1.974, 16.756], [6.025, 9.104, 18.552], [0.377, 3.332, 13.038], [8.747, 1.871, 12.991], [2.29, 9.741, 11.906], [6.978, 1.581, 16.663], [8.48, 9.899, 15.859], [0.84, 3.763, 15.757], [10.025, 7.672, 16.691], [7.344, 7.576, 16.479]]}, "notes_on_the_results": {"known_limit": "Where our DFT code holds a lanthanide's 4f shell in the core, it uses pslibrary's PAW files with an added f projector. That projector was set by agreement with VASP, so a repeat in VASP isn't wholly independent. "}, "run_times": ["melt and quench of 2 cells with the learned potential PET-MAD, 64 runs (163 atoms): 2,041 to 4,757 s each on 4 vCPUs (AMD EPYC, Intel Xeon).", "r²SCAN relaxation in our DFT code, 128 runs (163 atoms): 119 to 1,450 s each on 16 vCPUs (AMD EPYC, Intel Xeon).", "HSE06 single point in our DFT code, 4 runs (163 atoms): 458 to 1,595 s each on 16 vCPUs (AMD EPYC, Intel Xeon)."]}